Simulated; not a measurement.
{"title": "Ligand's swap with surface hydrogen, on Si(100)-(2×1), with one H on each dimer atom: Ta(NMe₂)₅ swaps NMe₂ for the hydrogen of Si–H", "sort": "ligand's swap with surface hydrogen", "process": "Steps of this sort occur in area-selective deposition. These molecules and this surface are one of many combinations that were calculated for comparison, and need not be a working process.", "equation": "Si–H* + Ta(NMe₂)₅ → Si–NMe₂* + TaH(NMe₂)₄", "notation": "A star marks what is bound to the surface. NMe₂ is dimethylamido.", "surface": "Si(100)-(2×1), with one H on each dimer atom", "molecules": ["Ta(NMe₂)₅, pentakis(dimethylamido)tantalum (PDMAT)"], "series": [{"series": "on several surfaces: Ta(NMe₂)₅ swaps NMe₂ for the hydrogen of X–H", "what_changes": "the surface", "here": "Si(100)-(2×1), with one H on each dimer atom"}, {"series": "on Si(100)-(2×1), with one H on each dimer atom: TaL₅ swaps L for the hydrogen of Si–H", "what_changes": "the ligand L", "here": "NMe₂"}], "method": {"slab": "The slab was cut from the bulk crystal, with 7 atomic layers and an H-capped back. The lowest 2 layers and their H are held. The cell has r²SCAN+rVV10's own lattice constants. This is the flat monohydride, whereas a wafer that was last cleaned in HF is rougher and richer in H. For this record DFT relaxed all but the 32 held atoms of the slab's 80 (Si₅₆H₂₄), in a periodic cell of 10.87 by 10.87 Å at 90° (1.18 nm²) that is 30 Å high. Any DFT that went into making the slab beforehand, as for its lattice constants, was done in our DFT code, another plane-wave PAW code.", "dft": "Plane-wave PAW DFT in VASP 6.6.1, with a cutoff of 500 eV, a 2×2 mesh of k-points shifted from Γ by 0.5 and 0.5 of a step, Gaussian smearing of 0.01 eV and a dipole correction. Each gas is one molecule in a box, at the same cutoff. The PAW datasets are VASP's C_GW_new, H_GW, N_GW_new, Si and Ta_sv_GW, whose projectors are applied in real space on slabs. Structures were converged on r²SCAN+rVV10's own forces, to 0.03 eV/Å unless a doubt says otherwise, by our optimiser, in which a learned potential only chooses the next point. Each energy is then a single point from a fresh start, with its total moment held at a whole number. Where a closed shell on a slab had orbitals that polarise easily, or a narrow gap, a start with opposed moments was tried too, and a triplet if that won, if the gap was narrow or, in r²SCAN+rVV10, if one atom had filled and empty levels close together. A molecule with a small gap was tried at other total moments. Other methods began from r²SCAN+rVV10's moments, and on a slab kept an open shell's total. The lowest state is given, and that search can miss a lower one. The values in HSE06-D3(BJ), rev-vdW-DF2 and RPBE are such single points on r²SCAN+rVV10's structures, and not those methods' own minima or saddles. RPBE has no dispersion term, so can put a state that dispersion binds, as it does a large adsorbed molecule, far too high. Short launches in RPBE start each run, seed its spins, and print the charges of r²SCAN+rVV10's orbitals, which they then hold still. Their energies and forces, of which VASP can warn, aren't used.", "search": "Paths were searched with the potential PET-MAD (PET-MAD-S 1.6, learned from r²SCAN without spin), with D3(BJ) added. From 2 choices of reacting atoms it relaxed 193 poses with the bonds half made, tried to climb from 5 of them to saddles, and drove the bonds from 52 other starts, and found 2 paths, repeats included. A second learned potential made 68 further searches for saddles and relaxed 200 poses of the adsorbed gas. 2 of the lowest paths were then tried in DFT. The record gives one that runs downhill from the gas if there is one, and otherwise the lowest, preferring those without side reactions. Each saddle has a negative curvature in DFT, and was followed down on both sides. A lower path, or another reaction altogether, may exist. Any barrier between the gas and the path's start wasn't searched for in DFT.", "clusters": "A value “on a cluster” is the slab's in HSE06-D3(BJ), plus the named method's less HSE06-D3(BJ)'s on C10H40N5Si4Ta, which is cut from each structure around the reacting atoms, with H on its 8 cut bonds. A gas is its own cluster. Those runs are PySCF's, all-electron and scalar-relativistic (X2C), with density fitting and no counterpoise correction. The functionals are in x2c-TZVPPall with added diffuse functions, and the VV10 and rVV10 terms are evaluated on densities that were converged without them. Whatever the cluster leaves out, such as most of a molecule's binding by dispersion, stays the hybrid's. As a test of the cut, the change from r²SCAN+rVV10 to HSE06-D3(BJ) in the barrier differs by 0.03 eV between cluster and slab, or 2% of that value. In six other cases, ωB97M-V's values on a cluster lay a mean 0.07 eV (6%) from its values on the whole slab in our DFT code, mostly binding more, and 0.19 eV (25%) for one adsorption.", "zero_point_terms": "They are harmonic, from the vibrations of 20 atoms at and around the reacting bonds, with all the others held. Each is for r²SCAN+rVV10's own states, and needn't suit a method whose value is between others. None is given for a value whose free molecule isn't wholly among those atoms. DFT's are from central differences of 0.03 Å, which soften the turning of an X–H, so that a free H₂'s or HF's reads up to about 200i cm⁻¹. "}, "known_errors": ["This sort of step hasn't been checked against measurements. Where 17 of our saddles' energies from the gas were set against experiments, mostly for small molecules on silicon and metals, r²SCAN+rVV10 was off by 0.38 eV on average (70% of their mean size), and too low in 16. On the same structures the error was 0.30 eV (55%) in rev-vdW-DF2, 0.28 eV (51%) in RPBE. These checks, and any counts of repeated searches, are from calculations in our DFT code, another code. On our DFT code's structures for 81 cases, VASP's barriers and energies differed from that code's by a mean 0.016 eV in r²SCAN+rVV10 (1.4% of their mean size), by 0.009 eV or less in HSE06-D3(BJ) and RPBE (under 1%), and by 0.031 eV in rev-vdW-DF2 (3%). In the 38 quickest of 64 cases that were repeated whole, r²SCAN+rVV10's values differed by a median 0.013 eV (1%). But three of those searches ended with another path or site, and had values up to fourfold, or 1.5 eV, apart.", "In 97 random steps of this kind, searched with one potential, a second search with twice the tries found a path more than 0.1 eV lower, or one with no barrier, in 16, where barriers averaged 0.9 eV. Three slower ones hadn't ended, and neither search can find a mechanism that wasn't among its routes.", "In our DFT code, a finer k-mesh moved barriers and reaction energies by under 0.01 eV on average (under 1%), and by 0.17 eV at most.", "Energies are electronic ones, extrapolated to no smearing, with no zero-point, thermal or entropy terms and no spin–orbit coupling. They hold for this slab and coverage, and the slab's size wasn't varied for this case."], "reacting_bonds": {"site_and_mechanism": "at a SiH bonded to three Si", "bonds_to_form": ["Si55–N83", "Ta81–H79"], "bonds_to_break": ["Si55–H79"], "bonds_free_to_break_or_stay": ["Ta81–N83"]}, "outcome": "One saddle was found on the path.", "values": [{"quantity": "barrier", "definition": "The energy of the saddle less that of the adsorbed complex. The path itself starts 0.20 eV above the latter, and no barrier between those two was calculated.", "eV": {"r²SCAN+rVV10": 1.27, "HSE06-D3(BJ)": 1.29, "rev-vdW-DF2": 1.19, "RPBE": 1.84, "ωB97M-V on a cluster": 1.27}, "agreement": "The slab's 3 methods with dispersion span 0.10 eV, or 8% of r²SCAN+rVV10's value.", "zero_point_term_to_add_eV": {"r²SCAN+rVV10": 0.02}}, {"quantity": "saddle's energy from the gas", "definition": "The energy of the saddle less that of the reactants apart. It's negative where the saddle lies below the gas's level.", "eV": {"r²SCAN+rVV10": 0.47, "HSE06-D3(BJ)": 0.34, "rev-vdW-DF2": 0.39, "RPBE": 2.46, "ωB97M-V on a cluster": 0.34}, "agreement": "The slab's 3 methods with dispersion agree on the sign, and span 0.13 eV, or 28% of r²SCAN+rVV10's value. RPBE, without dispersion, has the same sign as r²SCAN+rVV10."}, {"quantity": "reverse barrier", "definition": "The energy of the saddle less that of the path's end.", "eV": {"r²SCAN+rVV10": 0.31, "HSE06-D3(BJ)": 0.36, "rev-vdW-DF2": 0.28, "RPBE": 0.07, "ωB97M-V on a cluster": 0.47}, "agreement": "The slab's 3 methods with dispersion span 0.08 eV, or 26% of r²SCAN+rVV10's value.", "zero_point_term_to_add_eV": {"r²SCAN+rVV10": -0.01}}, {"quantity": "largest rise", "definition": "Each method's own largest rise from one state to a later one, between the reactants and the products, among the states that it calculated. In r²SCAN+rVV10 it's from the adsorbed complex to the saddle.", "eV": {"r²SCAN+rVV10": 1.27, "HSE06-D3(BJ)": 1.29, "rev-vdW-DF2": 1.19, "RPBE": 2.46, "ωB97M-V on a cluster": 1.27}, "agreement": "The slab's 3 methods with dispersion span 0.10 eV, or 8% of r²SCAN+rVV10's value.", "zero_point_term_to_add_eV": {"r²SCAN+rVV10": 0.02}}, {"quantity": "adsorption energy", "definition": "The energy of the adsorbed complex less that of the reactants apart. It's negative where the gas binds, before it reacts. Only places near the reacting sites were searched.", "eV": {"r²SCAN+rVV10": -0.8, "HSE06-D3(BJ)": -0.95, "rev-vdW-DF2": -0.8, "RPBE": 0.62, "ωB97M-V on a cluster": -0.93}, "agreement": "The slab's 3 methods with dispersion agree on the sign, and span 0.15 eV, or 19% of r²SCAN+rVV10's value. RPBE, without dispersion, has the opposite sign to r²SCAN+rVV10."}, {"quantity": "reaction energy", "definition": "The energy of the products apart less that of the reactants apart. It's negative where the step releases energy. The surface after was relaxed from this path's end, and may not be in its lowest form.", "eV": {"r²SCAN+rVV10": 0.12, "HSE06-D3(BJ)": -0.04, "rev-vdW-DF2": 0.06, "RPBE": 0.06, "ωB97M-V on a cluster": 0.0}, "agreement": "The slab's 3 methods with dispersion disagree on the sign, and span 0.16 eV, or 133% of r²SCAN+rVV10's value. RPBE, without dispersion, has the same sign as r²SCAN+rVV10."}, {"quantity": "reaction energy before anything leaves", "definition": "The energy of the path's end less that of the reactants apart.", "eV": {"r²SCAN+rVV10": 0.16, "HSE06-D3(BJ)": -0.01, "rev-vdW-DF2": 0.11, "RPBE": 2.39, "ωB97M-V on a cluster": -0.13}, "agreement": "The slab's 3 methods with dispersion lie on both sides of zero, and span 0.17 eV, or 106% of r²SCAN+rVV10's value. RPBE, without dispersion, has the same sign as r²SCAN+rVV10. ωB97M-V on a cluster has the opposite sign to r²SCAN+rVV10."}, {"quantity": "desorption energy of what leaves", "definition": "The energy of the products apart less that of the path's end. It includes the surface's relaxation afterwards, and no barrier to it was searched for.", "eV": {"r²SCAN+rVV10": -0.03, "HSE06-D3(BJ)": -0.03, "rev-vdW-DF2": -0.05, "RPBE": -2.33, "ωB97M-V on a cluster": 0.13}, "agreement": "The slab's 3 methods with dispersion agree on the sign, and span 0.02 eV. ωB97M-V on a cluster has the opposite sign to r²SCAN+rVV10."}], "rate_constants": {"about": "log₁₀ of rates in s⁻¹ over one saddle at one site, by harmonic transition-state theory. Each takes its method's energies, and r²SCAN+rVV10's quantum vibrations of the atoms that the zero-point terms cover, with those under 50 cm⁻¹ raised to that. The spread is that of the methods with dispersion. It isn't the whole error, since tunnelling, other paths, anharmonic motion and the other atoms' entropy are left out. None is given where a barrier is too low for the theory, or from a molecule that the method binds by under 3kT. They haven't been checked against measurements, and aren't rates of growth or etching.", "tables": [{"of": "From the adsorbed complex over the saddle. The molecule can desorb instead, so this doesn't rank gases by how readily they react.", "rates": [{"celsius": 100, "log10_per_second": {"r²SCAN+rVV10": -5.6, "HSE06-D3(BJ)": -5.8, "rev-vdW-DF2": -4.5, "RPBE": null, "ωB97M-V on a cluster": -5.5}, "spread_in_decades": 1.3}, {"celsius": 200, "log10_per_second": {"r²SCAN+rVV10": -1.9, "HSE06-D3(BJ)": -2.1, "rev-vdW-DF2": -1.1, "RPBE": null, "ωB97M-V on a cluster": -1.9}, "spread_in_decades": 1.0}, {"celsius": 300, "log10_per_second": {"r²SCAN+rVV10": 0.5, "HSE06-D3(BJ)": 0.3, "rev-vdW-DF2": 1.1, "RPBE": null, "ωB97M-V on a cluster": 0.5}, "spread_in_decades": 0.8}, {"celsius": 400, "log10_per_second": {"r²SCAN+rVV10": 2.1, "HSE06-D3(BJ)": 2.0, "rev-vdW-DF2": 2.7, "RPBE": null, "ωB97M-V on a cluster": 2.1}, "spread_in_decades": 0.7}]}, {"of": "Backwards from the path's end over the saddle. The molecule can desorb instead, so this doesn't rank gases by how readily they react.", "rates": [{"celsius": 100, "log10_per_second": {"r²SCAN+rVV10": null, "HSE06-D3(BJ)": null, "rev-vdW-DF2": null, "RPBE": null, "ωB97M-V on a cluster": 6.6}}]}]}, "notes": ["A separate search over sites and conformers found no product of this equation alone that lies more than 0.05 eV below this path's.", "HSE06-D3(BJ)'s exact exchange is on VASP's coarser grid (PRECFOCK = Fast). "], "states": {"about": "All of these are r²SCAN+rVV10's, unless a key names another method. An atom's number is its place in the cell, and a bonded neighbour is any atom within about 1.3 times the sum of the covalent radii, which at a saddle can be a mere contact. Energies count from the surface before the step, with any arriving gas far away. An imaginary wavenumber is from DFT's curvature along a direction that the optimiser's model gave, so its size is roughly a lower limit. Stiff vibrations are the harmonic ones above 1300 cm⁻¹, of the atoms around the reacting bonds alone. A slab's gap and edges are those of the whole thin slab at its k-points, surface states and underside included, so they aren't the material's own. Those points omit Γ, so they can overstate even the slab's gap, and serve only to compare states. Where a molecule has no bound empty level, its LUMO is a state of its box. The dipole is the whole cell's, and is positive where its positive end is on top. Bader's charges are left out where their basins were doubtful, and on a slab with covalent bonds between like atoms, where their signs can mislead. Hirshfeld's are on another scale, and are usually several times smaller. ", "in_order": [{"state": "the surface before the step", "is": "a minimum", "lengths_Å": {"Si55–H79": 1.49}, "stiff_vibrations_per_cm": [2152, 2159], "bonded_neighbours_Å": {"Si55": "H79 1.49, Si47 2.35, Si42 2.36, Si54 2.41", "H79": "Si55 1.49"}, "hirshfeld_charges_e": {"Si55": 0.07, "H79": -0.07}, "gap_eV": {"r²SCAN+rVV10": 1.69, "HSE06-D3(BJ)": 2.12}, "band_edges_from_the_vacuum_eV": {"r²SCAN+rVV10": {"highest_filled": -5.26, "lowest_empty": -3.56}, "HSE06-D3(BJ)": {"highest_filled": -5.5, "lowest_empty": -3.38}}, "dipole_e_Å": 0.04}, {"state": "the arriving gas", "is": "a molecule of TaC₁₀H₃₀N₅", "lengths_Å": {"Ta81–N83": 2.03}, "bonded_neighbours_Å": {"Ta81": "N110 1.99, N83 2.03, N119 2.03, N92 2.04, N101 2.04", "N83": "C84 1.44, C82 1.45, Ta81 2.03"}, "hirshfeld_charges_e": {"N83": -0.23}, "homo_lumo_gap_eV": {"r²SCAN+rVV10": 3.61, "HSE06-D3(BJ)": 4.43}}, {"state": "the adsorbed complex", "is": "a minimum off the path, the lowest that was found with the gas whole, which may lie at another site", "energy_eV": -0.8, "lengths_Å": {"Ta81–N83": 2.04, "Ta81–H79": 3.19, "H87–H76": 2.17}, "bonded_neighbours_Å": {"H76": "Si52 1.49", "H79": "Si55 1.50", "Ta81": "N119 1.98, N83 2.04, N110 2.04, N101 2.04, N92 2.04", "N83": "C84 1.44, C82 1.45, Ta81 2.04", "H87": "C82 1.10"}, "hirshfeld_charges_e": {"H76": -0.06, "H79": -0.06, "N83": -0.23, "H87": 0.03}, "gap_eV": {"r²SCAN+rVV10": 1.14, "HSE06-D3(BJ)": 1.87}, "dipole_e_Å": 0.25}, {"state": "the path's start", "is": "a minimum", "energy_eV": -0.6, "lengths_Å": {"Si55–N83": 4.01, "Ta81–H79": 3.56, "Si55–H79": 1.49, "Ta81–N83": 2.02}}, {"state": "the saddle", "is": "a saddle", "energy_eV": 0.47, "lengths_Å": {"Si55–N83": 2.41, "Ta81–H79": 2.84, "Si55–H79": 1.52, "Ta81–N83": 2.16}, "angles_deg": {"H79–Si55–N83": 69, "Ta81–N83–Si55": 112, "Si55–H79–Ta81": 118, "N83–Ta81–H79": 54}, "bonded_neighbours_Å": {"Si55": "H79 1.52, Si47 2.39, Si54 2.41, Si42 2.50", "H79": "Si55 1.52", "Ta81": "N119 1.98, N110 2.00, N92 2.04, N101 2.05, N83 2.16", "N83": "C84 1.46, C82 1.47, Ta81 2.16"}, "hirshfeld_charges_e": {"Si55": 0.11, "H79": -0.1, "N83": -0.19}, "gap_eV": {"r²SCAN+rVV10": 1.57, "HSE06-D3(BJ)": 2.0}, "dipole_e_Å": 0.82}, {"state": "the path's end", "is": "a minimum", "energy_eV": 0.16, "lengths_Å": {"Si55–N83": 1.86, "Ta81–H79": 1.91, "Si55–H79": 2.36, "Ta81–N83": 2.49}, "bonded_neighbours_Å": {"Si55": "N83 1.86, Si47 2.38, Si54 2.42, Si42 2.43", "H79": "Ta81 1.91", "Ta81": "H79 1.91, N119 1.98, N110 2.05, N101 2.06, N92 2.07, N83 2.49", "N83": "C84 1.48, C82 1.48, Si55 1.86, Ta81 2.49"}, "hirshfeld_charges_e": {"Si55": 0.15, "H79": -0.19, "N83": -0.15}, "gap_eV": {"r²SCAN+rVV10": 1.43, "HSE06-D3(BJ)": 2.06}, "dipole_e_Å": 0.46}, {"state": "the surface after the step", "is": "a minimum", "lengths_Å": {"Si55–N83": 1.73}, "bonded_neighbours_Å": {"Si55": "N83 1.73, Si47 2.36, Si42 2.39, Si54 2.41", "N83": "C82 1.45, C84 1.45, Si55 1.73"}, "hirshfeld_charges_e": {"Si55": 0.15, "N83": -0.17}, "gap_eV": {"r²SCAN+rVV10": 1.59, "HSE06-D3(BJ)": 2.05}, "band_edges_from_the_vacuum_eV": {"r²SCAN+rVV10": {"highest_filled": -4.87, "lowest_empty": -3.29}, "HSE06-D3(BJ)": {"highest_filled": -5.17, "lowest_empty": -3.12}}, "dipole_e_Å": 0.23}, {"state": "the leaving gas", "is": "a molecule of TaC₈H₂₅N₄", "lengths_Å": {"Ta81–H79": 1.78}, "stiff_vibrations_per_cm": [1786], "bonded_neighbours_Å": {"H79": "Ta81 1.78", "Ta81": "H79 1.78, N119 1.99, N110 1.99, N92 2.02, N101 2.03"}, "hirshfeld_charges_e": {"H79": -0.19}, "homo_lumo_gap_eV": {"r²SCAN+rVV10": 4.05, "HSE06-D3(BJ)": 4.87}}]}, "structures": {"about": "Positions in Å of the reacting groups and the atoms that hold them, with the vacuum along +z. The slab is periodic in its plane, so two bonded atoms may be printed a cell apart. The minima and saddles are r²SCAN+rVV10's.", "the path's start": "Si42 6.87 9.44 13.74; Si47 9.60 12.15 13.72; Si54 10.38 8.65 14.93; Si55 8.69 10.36 14.94; H79 8.36 10.73 16.34; Ta81 8.64 11.42 19.82; C82 7.68 13.04 17.47; N83 7.34 11.95 18.36; C84 5.96 11.56 18.26; H85 7.15 13.96 17.74; H86 8.75 13.25 17.49; H87 7.41 12.80 16.43; H88 5.72 10.75 18.96; H89 5.70 11.22 17.24; H90 5.29 12.41 18.48; C91 9.10 8.47 20.04; N92 8.38 9.46 19.26; C93 7.64 8.78 18.22; H94 8.42 7.73 20.49; H95 9.67 8.94 20.85; H96 9.81 7.90 19.41; H97 7.12 9.49 17.58; H98 6.89 8.09 18.65; H99 8.30 8.16 17.58; C100 10.08 14.27 19.85; N101 8.97 13.42 20.21; C102 7.86 14.24 20.68; H103 10.89 13.69 19.41; H104 10.47 14.83 20.72; H105 9.77 15.03 19.11; H106 8.14 14.80 21.59; H107 6.99 13.62 20.92; H108 7.56 14.98 19.93; C109 8.22 11.83 22.84; N110 7.86 11.11 21.63; C111 6.87 10.09 21.93; H112 8.95 12.61 22.62; H113 8.66 11.14 23.58; H114 7.34 12.29 23.30; H115 5.95 10.55 22.33; H116 6.62 9.52 21.04; H117 7.24 9.39 22.70; C118 11.56 11.54 20.74; N119 10.62 11.23 19.68; C120 11.28 10.74 18.49; H121 11.04 11.96 21.60; H122 12.09 10.63 21.07; H123 12.33 12.26 20.41; H124 11.97 11.50 18.07; H125 11.88 9.84 18.70; H126 10.55 10.49 17.72", "the saddle": "Si42 6.93 9.49 13.90; Si47 9.60 12.10 13.71; Si54 10.43 8.59 14.91; Si55 8.85 10.39 15.21; H79 9.67 10.91 16.39; Ta81 8.39 11.14 18.91; C82 7.46 12.54 16.40; N83 7.42 11.19 16.98; C84 6.02 10.78 17.08; H85 6.89 13.26 16.99; H86 8.50 12.90 16.33; H87 7.03 12.52 15.38; H88 5.92 9.81 17.57; H89 5.57 10.70 16.07; H90 5.41 11.52 17.63; C91 9.37 8.44 19.67; N92 8.66 9.14 18.61; C93 8.14 8.17 17.69; H94 8.71 7.73 20.20; H95 9.77 9.13 20.41; H96 10.21 7.86 19.25; H97 7.68 8.65 16.82; H98 7.37 7.53 18.15; H99 8.93 7.50 17.33; C100 8.78 14.24 18.83; N101 7.92 13.12 19.19; C102 6.61 13.63 19.57; H103 9.76 13.89 18.50; H104 8.91 14.92 19.69; H105 8.34 14.83 18.02; H106 6.69 14.30 20.45; H107 5.93 12.82 19.82; H108 6.16 14.22 18.76; C109 7.30 11.52 21.77; N110 7.30 10.75 20.54; C111 6.46 9.57 20.71; H112 7.88 12.44 21.65; H113 7.73 10.94 22.59; H114 6.27 11.80 22.06; H115 5.42 9.86 20.89; H116 6.48 8.94 19.82; H117 6.79 8.97 21.57; C118 10.76 12.30 20.42; N119 10.30 11.49 19.31; C120 11.42 10.88 18.62; H121 9.93 12.80 20.91; H122 11.29 11.67 21.16; H123 11.48 13.06 20.08; H124 12.05 11.64 18.14; H125 12.05 10.32 19.33; H126 11.08 10.19 17.84", "the path's end": "Si42 6.92 9.47 13.82; Si47 9.60 12.12 13.72; Si54 10.40 8.64 14.97; Si55 8.75 10.40 15.12; H79 10.46 10.83 16.69; Ta81 9.77 10.87 18.48; C82 7.92 12.56 16.49; N83 8.04 11.09 16.70; C84 6.67 10.63 17.03; H85 7.42 13.00 17.35; H86 8.90 13.01 16.36; H87 7.30 12.77 15.61; H88 6.65 9.57 17.24; H89 5.97 10.85 16.21; H90 6.33 11.18 17.92; C91 9.54 8.13 19.76; N92 9.24 8.87 18.54; C93 8.50 7.97 17.69; H94 8.61 7.76 20.23; H95 10.06 8.75 20.48; H96 10.16 7.25 19.54; H97 8.28 8.41 16.71; H98 7.54 7.66 18.13; H99 9.08 7.05 17.50; C100 11.70 13.31 18.64; N101 10.32 12.85 18.64; C102 9.48 14.02 18.82; H103 12.38 12.51 18.33; H104 12.00 13.65 19.65; H105 11.84 14.16 17.96; H106 9.82 14.64 19.67; H107 8.44 13.75 18.99; H108 9.52 14.67 17.92; C109 8.54 12.19 21.05; N110 8.42 11.21 19.99; C111 7.25 10.40 20.27; H112 9.45 12.78 20.95; H113 8.57 11.68 22.03; H114 7.68 12.88 21.08; H115 6.33 11.01 20.25; H116 7.14 9.59 19.54; H117 7.31 9.96 21.27; C118 12.01 10.88 20.57; N119 11.51 10.38 19.31; C120 12.38 9.36 18.77; H121 11.37 11.68 20.95; H122 12.04 10.08 21.32; H123 13.03 11.27 20.47; H124 13.38 9.78 18.56; H125 12.52 8.54 19.50; H126 11.98 8.94 17.85"}, "run_times": ["search for the step's paths with the learned potential PET-MAD and D3(BJ) (126 atoms): 12,459 s on 16 vCPUs (Intel Xeon).", "first guesses at the step's saddles with the learned potential PET-MAD and D3(BJ) (126 atoms): 717 s on 16 vCPUs (AMD EPYC).", "searches for saddles and their ends with a learned potential, and not DFT, 2 runs (126 atoms): 4 to 702 s each on one shared H100.", "relaxations with a learned potential, and not DFT, 2 runs (88 to 126 atoms): 37 to 47 s each on one shared H100.", "checks of the proposed structures with the learned potential PET-MAD and D3(BJ), 2 runs (126 atoms): 30 to 195 s each on 8 vCPUs (Intel Xeon).", "search for the lowest product with the learned potential PET-MAD and D3(BJ) (126 atoms): 484 s on 16 vCPUs (Intel Xeon).", "single points of a molecule or a capped cluster in HSE06-D3(BJ), ωB97M-V, r²SCAN+rVV10, in a triple-zeta basis, in PySCF, 2 runs (14 to 22 atoms): 55 to 149 s each on 8 vCPUs (AMD EPYC, Intel Xeon).", "single points of a molecule or a capped cluster in HSE06-D3(BJ), ωB97M-V, r²SCAN+rVV10, in a triple-zeta basis, in PySCF, 2 runs (38 to 46 atoms): 383 to 842 s each on 16 vCPUs (AMD EPYC).", "single points of a molecule or a capped cluster in HSE06-D3(BJ), ωB97M-V, r²SCAN+rVV10, in a triple-zeta basis, in PySCF, 3 runs (60 atoms): 959 to 1,238 s each on 32 vCPUs (AMD EPYC, Intel Xeon)."]}